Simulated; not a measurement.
{"formula": "IrTeSe2", "space_group": "P1", "property": "Bader charges", "method": {"name": "r²SCAN, with Bader's analysis of the density", "program": "our DFT code", "known_error": "In our tests on over 100 crystals, our DFT code's and VASP's mean charges of an element differed by 0.01 e in the median, and by about 0.3 e at most, in perchlorates, where our DFT code's match a calculation with all the electrons."}, "notes": ["Sites are numbered by element in the order of the structure's list, and are given only where an element's atoms differ by 0.05 e or more.", "A Bader charge is not an oxidation state: in a salt it's usually smaller, and in an alloy it also counts how the atoms share the space.", "Our own script averages the atoms' charges, and gives any maximum of the density on a bond between two like atoms of a non-metal or metalloid to those atoms.", "Electrons between the atoms, as in an electride, count as an atom's unless the density has a maximum there.", "The values leave out spin–orbit coupling."], "caution": "The crystal's structure or ground state is in some doubt; see the notes after the results.", "structure": {"cell": {"a": 5.196, "b": 6.092, "c": 6.864, "alpha": 64.72, "beta": 88.47, "gamma": 88.09}, "sites": [["Ir", "1a", 0, 0, 0], ["Ir", "1a", 0.0022, 0.6928, 0.6147], ["Te", "1a", 0.2127, 0.3868, 0.9888], ["Te", "1a", 0.688, 0.9821, 0.3121], ["Se", "1a", 0.1871, 0.0553, 0.6345], ["Se", "1a", 0.2782, 0.7183, 0.3035], ["Se", "1a", 0.8033, 0.6464, 0.9736], ["Se", "1a", 0.8185, 0.3079, 0.6428]], "relaxed_in": "r²SCAN", "starting_structure": "a calculated one from the Alexandria database"}, "values": {"mean_charges_e": {"Ir": 0.0, "Te": 0.33, "Se": -0.17}, "charges_of_unlike_sites_e": {"Se1": -0.11, "Se2": -0.21, "Se3": -0.24, "Se4": -0.1}, "mean_basin_volumes_Å3": {"Ir": 19.7, "Te": 28.3, "Se": 25.1}}, "ground_state": {"method": "r²SCAN", "program": "our DFT code", "energy_above_hull_meV_per_atom": 92, "magnetic_order": "none"}, "notes_on_the_results": {"notes": ["The remaining notes are on the crystal's structure and ground state.", "The ground state's bands, in r²SCAN, touch or overlap only slightly, and that functional can close a real gap."]}, "run_times": {"this_property": ["Our DFT code, r²SCAN single point with Bader charges (8 atoms, 480 k-points): 30 s on 16 vCPUs (AMD EPYC)."]}}